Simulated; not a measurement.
{"fragment": "Rh(CH3C(O)CHC(CH2)O)(C2H4)2", "formula": "RhC9H14O2", "face": "Rh(211)", "about": "Part of a network of reactions for the thermal atomic layer deposition of Rh on itself. The slab was cut from the crystal at rev-vdW-DF2's lattice (a = 3.811 Å), and is 8.4 Å thick, with its lowest 50% of atoms held. It has (111) terraces three atoms wide, between (100) steps. In rev-vdW-DF2's tests of this slab with Cl, CO and an adatom, a finer k-mesh than the energies' moved an energy of adsorption by up to 0.02 eV (1.3%), a wider cell (where the site was the same) by 0.006 eV (0.4%), and more held layers by 0.03 eV (1.7%), where the percentages are of those energies' mean size. The clean slab has no moment in rev-vdW-DF2, but r²SCAN+rVV10 has a magnetic state that is 2 meV an atom lower, which isn't used.", "method": "Plane-wave PAW DFT. rev-vdW-DF2 made the structures and vibrations, from starts that learned potentials proposed, and r²SCAN+rVV10, optB88-vdW and RPBE are single points on those structures. optB88-vdW is close kin to rev-vdW-DF2, so their agreement shows little, and RPBE has no dispersion, so it binds large fragments too weakly. A star marks what is adsorbed. Each fragment is alone in its cell on a clean face, where a film that grows is crowded and rough. Energies are electronic, with no zero-point energy unless they say so. The slab is Rh120, with its lowest 60 atoms held, in a cell of 1.78 nm² by 25 Å, with a dipole correction. Its k-mesh is 2×2 shifted for structures and 2×2 shifted for energies, which are extrapolated from a Gaussian smearing of 0.2 eV. Each energy had a search for lower electronic states. rev-vdW-DF2's also tested for a magnet, and the other methods have spin only where it found one. Free molecules and solids were relaxed in rev-vdW-DF2 too, in cells and meshes of their own, and each method has one cutoff for them and the slab. Atoms count as bonded within 1.22 times the sum of their covalent radii plus 0.1 Å, and hollows of different stacking aren't told apart. Wavenumbers are with the slab held still, so by the reduced mass the stretch of a bond to one of its atoms is too low, by up to about half where that atom is much the lighter.", "search": "The learned potential PET-MAD relaxed 112 starts, which were made by docking it at random sites. It then tried 96 changes to the lowest. Another learned potential relaxed 144 more starts. DFT relaxed 4 of the proposed structures.", "known_errors": ["Against 9 binding energies of H, O and small molecules on Ru, Rh and Ir, derived from measurements, the mean absolute error was 0.33 eV (29% of the mean size) in rev-vdW-DF2, 0.49 (43%) in r²SCAN+rVV10, 0.33 (29%) in optB88-vdW and 0.29 (25%) in RPBE. In rev-vdW-DF2, all of them were too strong. RPBE's error is mostly that of NH₃ and two alkanes, which it binds too weakly or not at all. In rev-vdW-DF2, 7 differences between them of over 0.2 eV (0.61 on average) were 25% off, and 100% had the right sign. So rev-vdW-DF2 missed our pass mark (0.2 eV and 25%, with differences under 50% off and 85% right in sign). Trends between faces are barely tested. No measured case had a halogen, a precursor or a large ligand, or was on Mo or a compound.", "In all 26 whole reactions that were checked against tabulated enthalpies (of metal halides, carbonyls and RuO₄), all four methods put the way from the gaseous precursor to the film too far uphill, by a mean 1.6 to 1.9 eV a molecule (47% to 57% of the mean size). Their spread doesn't show this error, and how it's shared among the steps is unknown.", "A random 75 early fragments were searched again, about three times as hard and from another seed. In rev-vdW-DF2 that found a state over 0.1 eV lower (3% of a mean formation energy) in 6 of them, by at most 0.8 eV. The larger ones among them had had about 50 to 65 starts on PET-MAD, where later ones have 112."], "first_starts_that_became_something_else_on_PET-MAD": {"Rh(C2H4)2* + CH3C(O)CHC(CH2)O*": 4, "Rh(CH3C(O)CHC(CH2)O)(CH2CH)(C2H4)* + H*": 3, "Rh(CH3C(O)CHC(CH2)OCH2CH2)(C2H4)*": 1, "Rh(CH3C(O)CHC(CH2)O)(C2H4)* + C2H4*": 1}, "formation_energy_eV": {"reaction": "Rh(solid) + 9 CH4(g) + 2 H2O(g) → Rh(CH3C(O)CHC(CH2)O)(C2H4)2* + 13 H2(g)", "rev-vdW-DF2": 6.54, "r²SCAN+rVV10": 6.92, "optB88-vdW": 6.4, "RPBE": 10.75, "range": "4.35 eV, 57% of their mean size (0.52 eV without RPBE)", "signs": "agree"}, "in_rev-vdW-DF2": {"bonded": "Rh to 5 Rh; C to 1 Rh (×4); C to 2 Rh; H to 1 Rh; O to 1 Rh (×2)", "bonds_to_the_slab_Å": {"Rh1–Rh(s)": [2.6, 2.63, 2.72, 2.74, 2.85], "C5–Rh(s)": [2.1], "C8–Rh(s)": [2.11, 2.42], "H10–Rh(s)": [1.89], "C14–Rh(s)": [2.15], "O18–Rh(s)": [2.25], "C19–Rh(s)": [2.14], "C21–Rh(s)": [2.38], "O26–Rh(s)": [2.01]}, "own_bonds_Å": {"Rh1–C2": 2.13, "C2–C5": 1.47, "C8–H10": 1.16, "Rh1–C11": 2.11, "C8–C11": 1.48, "C14–C17": 1.45, "Rh1–O18": 2.18, "C17–O18": 1.31, "C17–C19": 1.46, "C19–C21": 1.44, "C21–C22": 1.51, "C21–O26": 1.31}, "bader_charge_e": -0.74, "bader_charges_e": {"Rh1": 0.36, "C2": -0.09, "C5": -0.13, "C8": -0.18, "C11": -0.07, "C14": -0.11, "C17": 0.66, "O18": -1.05, "C19": -0.11, "C21": 0.66, "C22": 0.02, "O26": -1.02}, "work_function_eV": {"clean": 5.14, "with_it": 4.62}, "d_band_centre_of_the_bonded_atoms_when_clean_eV": -1.72, "largest_move_of_a_slab_atom_Å": 0.13, "wavenumbers_cm-1": "64 74 82 89 101 113 139 143 161 170 171 176 185 202 230 251 295 350 362 391 397 397 414 459 471 489 542 550 566 613 634 700 712 727 795 860 876 897 902 907 912 964 978 994 996 1001 1026 1060 1131 1132 1156 1184 1209 1292 1322 1328 1346 1362 1388 1392 1409 1412 1414 1429 2275 2844 2923 2929 2954 2960 2983 2992 2996 3002 3030 3033 3037 3087", "structure_Å": "Rh1 0.00 0.00 0.95; C2 -0.70 -1.11 2.63; H3 -1.33 -0.43 3.22; H4 0.26 -1.30 3.14; C5 -1.41 -2.28 2.12; H6 -0.85 -3.24 2.17; H7 -2.45 -2.40 2.45; C8 -1.87 2.07 1.76; H9 -2.59 1.67 2.48; H10 -2.04 3.22 1.76; C11 -0.45 1.75 2.04; H12 -0.23 1.48 3.08; H13 0.27 2.48 1.64; C14 2.47 -2.28 1.50; H15 3.07 -3.06 1.98; H16 1.39 -2.45 1.57; C17 2.91 -0.92 1.74; O18 2.08 0.09 1.59; C19 4.30 -0.68 2.10; H20 4.83 -1.54 2.53; C21 4.99 0.58 2.16; C22 6.40 0.61 2.69; H23 6.38 0.98 3.73; H24 7.00 1.32 2.10; H25 6.88 -0.38 2.67; O26 4.41 1.75 2.02; Rh(s) -0.07 1.33 -1.42; Rh(s) 0.47 -1.35 -1.38; Rh(s) 2.33 0.44 -0.62; Rh(s) -2.27 0.89 0.05; Rh(s) -1.72 -1.80 0.09; Rh(s) -2.77 3.51 0.03; Rh(s) 2.90 -2.26 -0.60; Rh(s) 4.85 -0.48 0.04; Rh(s) 4.25 2.19 0.06"}, "run_times": ["a search for a fragment's poses with the learned potential PET-MAD (146 atoms): 1,552 s on 16 vCPUs (AMD EPYC).", "relaxations with a learned potential, and not DFT (146 atoms): 35 s on one shared H100.", "rev-vdW-DF2 relaxation of a slab, 5 runs (120 to 146 atoms): 124 to 3,541 s each on 16 vCPUs (AMD EPYC, Intel Xeon).", "rev-vdW-DF2 single point on a slab, with a search for lower electronic states, 3 runs (120 to 146 atoms): 351 to 683 s each on 16 vCPUs (AMD EPYC, Intel Xeon).", "r²SCAN+rVV10 single point on a slab, with a search for lower electronic states, 2 runs (120 to 146 atoms): 295 to 430 s each on 16 vCPUs (AMD EPYC, Intel Xeon).", "optB88-vdW single point on a slab, with a search for lower electronic states, 2 runs (120 to 146 atoms): 85 to 242 s each on 16 vCPUs (AMD EPYC, Intel Xeon).", "RPBE single point on a slab, with a search for lower electronic states, 2 runs (120 to 146 atoms): 81 to 174 s each on 16 vCPUs (AMD EPYC, Intel Xeon).", "rev-vdW-DF2 force constants of an adsorbate by finite differences in the DFT code, 5 runs (146 atoms): 1,521 to 5,400 s each on 16 vCPUs (AMD EPYC, Intel Xeon)."]}